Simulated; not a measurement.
{"formula": "Ru3Ir5", "space_group": "I-4m2", "property": "Mössbauer parameters", "of": {"nucleus": "99Ru"}, "method": {"name": "r²SCAN", "program": "dft", "known_error": "In our tests its isomer shifts missed 11 measured ones by 0.06 mm/s on average, of a range of 1.9."}, "notes": ["The parameters are for atoms at rest. Velocities are for the γ ray of 89.4 keV. The coupling is eQVzz, for the excited level's tabulated quadrupole moment Q of +231 mb (Stone, IAEA, INDC(NDS)-0833, 2021). A site's number counts its element's sites in the structure's order.", "The isomer shift is against Ru metal, from the density at the nucleus by a straight line that is fitted to the measured shifts of 11 sites. Four of those are complex ions, which we calculated in salts of our own choice. We haven't compared this nucleus's calculated couplings with measured ones.", "Spin–orbit coupling is left out, which can move the gradients at and beside Ir. In our tests it moved some heavy elements' by next to nothing, and Bi's in Bi₂Se₃ by over half."], "structure": {"cell": {"a": 3.82, "c": 15.278}, "sites": [["Ru", "2a", 0, 0, 0], ["Ru", "4f", 0, 0.5, 0.1231], ["Ir", "2b", 0, 0, 0.5], ["Ir", "4e", 0, 0, 0.2509], ["Ir", "4f", 0, 0.5, 0.6252]], "relaxed_in": "r²SCAN", "starting_structure": "a calculated one from the Alexandria database"}, "values": {"sites": {"Ru1": {"isomer_shift_mm_per_s": -0.12, "quadrupole_coupling_mm_per_s": -0.03, "Vzz_1e21_V_per_m2": -0.43, "asymmetry": 0, "Vzz_axis": "along c"}, "Ru2": {"isomer_shift_mm_per_s": -0.16, "quadrupole_coupling_mm_per_s": 0.03, "Vzz_1e21_V_per_m2": 0.37, "asymmetry": 0.36, "Vzz_axis": "at right angles to c"}}, "mean_isomer_shift_mm_per_s": -0.15}, "ground_state": {"method": "r²SCAN", "program": "dft", "energy_above_hull_meV_per_atom": 11, "magnetic_order": "none"}, "notes_on_the_results": {"notes": ["By Löwdin's projections, Ru1's d orbitals hold 7.20 electrons, and dxy + dx²−y² − (dxz + dyz)/2 − dz² is −0.01, with z along the axis of Vzz; Ru2's d orbitals hold 7.22 electrons, and dxy + dx²−y² − (dxz + dyz)/2 − dz² is −0.01, with z along the axis of Vzz. These counts move charge from anions to cations, so they compare only between sites with like neighbours, and to about 0.03 electron. A positive imbalance makes Vzz more positive, but uneven p orbitals, which aren't counted, often outweigh it."]}, "run_times": {"this_property": ["r²SCAN single point with electric field gradients (8 atoms, 3,888 k-points): 37 s on 16 vCPUs (AMD EPYC).", "r²SCAN single point with electric field gradients (8 atoms, 1,728 k-points): 48 s on 4 vCPUs (AMD EPYC).", "r²SCAN single point (8 atoms, 800 k-points): 38 s on 4 vCPUs (AMD EPYC).", "Together these used 16 vCPU-minutes."]}}